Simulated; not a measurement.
{"step": "SiH3SiH2SiH2* → SiH2SiH2* + SiH3*", "face": "NiSi(111)", "about": "Part of a network of reactions for the thermal atomic layer deposition of NiSi on itself. The slab was cut from the crystal at rev-vdW-DF2's lattice (a = 5.156, b = 3.364, c = 5.600 Å), and is 8.2 Å thick, with its lowest 57% of atoms held and Ni and Si outermost. In rev-vdW-DF2 it had the lowest surface energy, by only 1 to 3%, of 39 endings of 9 low-index faces that aren't polar, each in its smallest cell, at chemical potentials midway between those of the film's equilibria with its two neighbouring solids. In rev-vdW-DF2's tests of this slab with Cl, CO and an adatom, a finer k-mesh than the energies' moved an energy of adsorption by up to 0.01 eV (0.8%), a wider cell (where the site was the same) by 0.009 eV (0.7%), and more held layers by 0.03 eV (2.3%), where the percentages are of those energies' mean size.", "method": "Plane-wave PAW DFT in our DFT code. rev-vdW-DF2 made the structures and vibrations, from starts that learned potentials proposed, and r²SCAN+rVV10, optB88-vdW and RPBE are single points on those structures. optB88-vdW is close kin to rev-vdW-DF2, so their agreement shows little, and RPBE has no dispersion, so it binds large fragments too weakly. A star marks what is adsorbed. Each fragment is alone in its cell on a clean face, where a film that grows is crowded and rough. Energies are electronic, with no zero-point energy unless they say so. The slab is Ni42Si48, with its lowest 51 atoms held, in a cell of 1.16 nm² by 25 Å, with a dipole correction. Its k-mesh is 2×2 shifted for structures and 3×3 shifted for energies, which are extrapolated from a Gaussian smearing of 0.2 eV. Each energy had a search for lower electronic states. rev-vdW-DF2's also tested for a magnet, and the other methods have spin only where it found one. Wavenumbers are with the slab held still, so by the reduced mass the stretch of a bond to one of its atoms is too low, by up to about half where that atom is much the lighter. Reactants and products are each at their lowest found, and apart, from runs that aren't among those timed here. Atoms count as bonded within 1.22 times the sum of their covalent radii plus 0.1 Å, and hollows of different stacking aren't told apart.", "search": "The learned potential PET-MAD began 36 scans and 80 guesses with the bonds half made, and refined the lowest, which it also tried at 24 other places. Another learned potential climbed from 32 copies of the lowest tops. DFT tried 1 of the lowest paths, and a lower one may exist. Moves between sites and conformers are taken to be faster than the step. One calculator jumped between all these structures, which is the likely cause of any warning on its trajectory's energy.", "known_errors": ["Against 15 barriers of small molecules on Ru, Rh, Ir and NiAl, derived from measurements (three are those of functionals that match molecular beams, one of them RPBE), the mean absolute error was 0.41 eV (46% of the mean size) in rev-vdW-DF2, 0.50 (55%) in r²SCAN+rVV10, 0.35 (39%) in optB88-vdW and 0.16 (18%) in RPBE. On average rev-vdW-DF2 put the 7 from the gas 0.56 eV (77%) too low, the 5 splittings on the surface 0.29 eV (31%) too low and the 3 recombinations 0.28 eV (22%) too high. In rev-vdW-DF2, 29 differences between them of over 0.2 eV (0.87 on average) were 58% off, and 86% had the right sign. So rev-vdW-DF2 missed our pass mark (0.2 eV and 25%, with differences under 50% off and 85% right in sign). RPBE met it. Trends between faces are barely tested. No measured case had a halogen, a precursor or a large ligand, or was on Mo or a silicide.", "A random 162 steps were searched again on PET-MAD alone, about three times as hard and from another seed. In rev-vdW-DF2 its top was over 0.1 eV lower (about 14% of a typical barrier) in 24, and that much higher in 11. Only 10 of the lower ones were converged saddles that lead to the products, and those were at most 0.5 eV lower.", "As a test of the program alone, VASP made r²SCAN+rVV10 single points on the same structures for 1099 steps of smaller fragments without spin. Its barriers differed from our DFT code's by a mean 0.004 eV (0.6% of their mean size), and by at most 0.03."], "outcome": "The top is a saddle that was converged on DFT's forces, with a negative curvature along its mode. DFT relaxations from its two sides gave the structures before and after it. Those could stop at 0.05 eV/Å, so either may be a shelf and no true minimum.", "top_above_the_reactants_eV": {"rev-vdW-DF2": 0.53, "r²SCAN+rVV10": 0.48, "optB88-vdW": 0.68, "RPBE": 0.68, "range": "0.20 eV, 34% of their mean size (0.20 eV without RPBE)"}, "reaction_energy_eV": {"rev-vdW-DF2": -1.15, "r²SCAN+rVV10": -1.35, "optB88-vdW": -1.07, "RPBE": -1.04, "range": "0.31 eV, 27% of their mean size (0.28 eV without RPBE)", "signs": "agree"}, "rates": {"about": "By transition-state theory, at kT/h over the highest in free energy of the top and the two sides, with no tunnelling, diffusion or count of equivalent paths. Where two fragments meet, a constant is per site, and is to be multiplied by both coverages. The adsorbate's atoms vibrate harmonically on a rigid slab, with imaginary modes and those under 50 cm⁻¹ raised to that, which understates the entropy of what is loosely bound.", "°C": [200, 300, 400], "forward": {"rev-vdW-DF2_zero_point_change_to_the_top_eV": -0.02, "rev-vdW-DF2_prefactor_over_the_top_at_300_°C_per_s": "3.5e+11", "log10_rate_constant_per_s": {"rev-vdW-DF2": [6.1, 7.1, 7.7], "r²SCAN+rVV10": [6.6, 7.5, 8.1], "optB88-vdW": [4.5, 5.8, 6.6], "RPBE": [4.5, 5.7, 6.6], "range": [2.1, 1.8, 1.5], "range_without_RPBE": [2.1, 1.7, 1.5]}}, "backward": {"rev-vdW-DF2_zero_point_change_to_the_top_eV": -0.01, "rev-vdW-DF2_prefactor_over_the_top_at_300_°C_per_s": "6.9e+11", "log10_rate_constant_per_s": {"rev-vdW-DF2": [-5.8, -2.8, -0.6], "r²SCAN+rVV10": [-7.5, -4.2, -1.8], "optB88-vdW": [-6.6, -3.4, -1.2], "RPBE": [-6.4, -3.2, -1.0], "range": [1.7, 1.4, 1.2], "range_without_RPBE": [1.7, 1.4, 1.2]}}}, "in_rev-vdW-DF2": {"apart": {"SiH3SiH2SiH2*": "Si to 1 Ni and 1 Si; H to 1 Ni", "SiH2SiH2*": "Si to 1 Ni and 1 Si (×2)", "SiH3*": "Si to 1 Si"}, "along_the_path": {"before": {"eV_against_the_top_on_the_structures_mesh": -0.18, "parting_Si4–Si7_Å": 2.7, "bonded": "Si to 1 Ni and 1 Si (×2); Si to 2 Ni; H to 1 Ni"}, "top": {"eV_against_the_top_on_the_structures_mesh": 0.0, "parting_Si4–Si7_Å": 3.12, "bonded": "Si to 1 Ni and 1 Si (×2); Si to 2 Ni and 1 Si; H to 1 Ni"}, "after": {"eV_against_the_top_on_the_structures_mesh": -0.86, "parting_Si4–Si7_Å": 3.73, "bonded": "Si to 1 Ni and 1 Si; Si to 1 Si; Si to 2 Ni and 2 Si; H to 1 Ni"}}, "at_the_top": {"bonds_to_the_slab_Å": {"Si1–Ni(s)": [2.32], "Si1–Si(s)": [2.89], "Si4–Si(s)": [2.41], "Si4–Ni(s)": [2.78], "Si7–Ni(s)": [2.3, 2.35], "Si7–Si(s)": [2.89], "H10–Ni(s)": [1.66]}, "own_bonds_Å": {"Si1–H2": 1.5, "Si1–H3": 1.5, "Si1–Si4": 2.38, "Si4–H5": 1.5, "Si4–H6": 1.5, "Si7–H8": 1.5, "Si7–H9": 1.5, "Si7–H10": 1.62}, "bader_charge_e": 0.26, "bader_charges_e": {"Si1": 1.43, "Si4": 1.23, "Si7": 1.93}, "work_function_eV": {"clean": 4.92, "with_it": 4.64}, "d_band_centre_of_the_bonded_atoms_when_clean_eV": -1.98, "largest_move_of_a_slab_atom_Å": 0.66, "wavenumbers_cm-1": "71i 73 76 114 204 231 253 286 327 352 388 392 489 523 556 579 606 651 737 847 873 911 1268 1519 2064 2079 2086 2117 2127 2135", "structure_Å": "Si1 0.00 0.00 2.08; H2 -1.40 -0.27 2.57; H3 0.92 -0.80 2.96; Si4 0.27 2.36 2.33; H5 -0.76 3.15 3.07; H6 1.61 2.57 2.98; Si7 2.00 4.92 1.91; H8 3.24 4.43 2.61; H9 0.96 5.24 2.94; H10 2.47 6.43 1.54; Ni(s) 0.50 -0.23 -0.17; Si(s) -0.16 1.99 -0.01; Ni(s) 1.31 3.67 0.11; Si(s) 3.49 4.13 -0.44; Ni(s) 2.16 6.17 -0.07"}}, "run_times": ["a search for a fragment's poses with the learned potential PET-MAD (100 atoms): 625 s on 16 vCPUs (AMD EPYC).", "a search for a step's saddles with the learned potential PET-MAD (100 atoms): 4,709 s on 16 vCPUs (AMD EPYC).", "rev-vdW-DF2 search for a saddle and its ends in our DFT code, with the learned potential PET-MAD choosing the steps (100 atoms): 437 s on 16 vCPUs (AMD EPYC).", "rev-vdW-DF2 relaxation of a slab in our DFT code (90 atoms): 40 s on 16 vCPUs (AMD EPYC).", "rev-vdW-DF2 single point on a slab in our DFT code, with a search for lower electronic states, 3 runs (90 to 100 atoms): 27 to 438 s each on 16 vCPUs (AMD EPYC).", "r²SCAN+rVV10 single point on a slab in our DFT code, with a search for lower electronic states, 2 runs (90 to 100 atoms): 126 to 200 s each on 16 vCPUs (AMD EPYC).", "optB88-vdW single point on a slab in our DFT code, with a search for lower electronic states, 2 runs (90 to 100 atoms): 44 to 68 s each on 16 vCPUs (AMD EPYC).", "RPBE single point on a slab in our DFT code, with a search for lower electronic states, 2 runs (90 to 100 atoms): 29 to 47 s each on 16 vCPUs (AMD EPYC).", "searches for saddles and their ends with a learned potential, and not DFT (100 atoms): 29 s on one shared H100.", "rev-vdW-DF2 force constants of an adsorbate by finite differences in our DFT code, 2 runs (100 atoms): 485 to 514 s each on 16 vCPUs (AMD EPYC)."]}